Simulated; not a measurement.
{"formula": "Ca2MoO5", "space_group": "C2", "property": "Seebeck coefficient against doping and temperature", "of": {"carriers": "electrons"}, "method": {"name": "Boltzmann equation at a constant relaxation time, on HSE06's bands with spin–orbit coupling, as our own script fitted them to its levels and r²SCAN's", "program": "The DFT code and BoltzTraP2 26.3.1", "known_error": "In our only tests with gaps over 1 eV in r²SCAN, on three oxides and TiCoSb, whose gaps reach 2.2 eV, it fell short of all 14 measured coefficients, typically by a third."}, "notes": ["BoltzTraP2 interpolated the bands from 259 k-points that symmetry leaves distinct, and misses further points near the edges by about 1 meV.", "Each mass is that of one parabolic band with as many electrons and the same conductivity or Seebeck coefficient.", "The values without an axis are for grains of all orientations side by side. In so low a symmetry the axes are the conductivity's principal ones, which are found anew at each doping and temperature.", "While one sign of carrier conducts, the coefficient depends on how the relaxation time changes with energy, and not on its length. The second set of values has scattering in proportion to the density of states, which in doped crystals missed measurements by more, nearly always falling short, and sometimes had the wrong sign.", "Doping only moves the Fermi level in the static crystal's bands, which is crude at 10²¹ per cm³. Phonon drag and polarons are left out, and whether the crystal can be so doped or so heated isn't calculated.", "The remaining notes are on the crystal's structure and ground state.", "In a wide-gap oxide of Ti, V, Nb, Ta, Mo or W, the gap in r²SCAN is typically 0 to 15% below the measured edge of absorption, by our tests."], "caution": "Some of these results are doubtful; see the notes after them.", "values": {"net_doping_per_cm3": [1e+18, 1e+19, 1e+20, 1e+21], "seebeck_coefficient_microvolt_per_K": {"300 K": [-740, -542, -349, -180], "600 K": [-835, -637, -439, -244], "900 K": [-869, -671, -473, -275]}, "seebeck_coefficient_with_scattering_by_density_of_states_microvolt_per_K": {"300 K": [-621, -423, -229, -61], "600 K": [-759, -560, -363, -177], "900 K": [-829, -631, -433, -242]}, "seebeck_coefficient_by_axis_microvolt_per_K": {"best conducting": {"300 K": [-751, -553, -359, -188], "600 K": [-833, -634, -436, -239], "900 K": [-857, -659, -460, -261]}, "second": {"300 K": [-721, -523, -329, -156], "600 K": [-846, -647, -450, -260], "900 K": [-912, -714, -516, -322]}, "third": {"300 K": [-717, -520, -328, -174], "600 K": [-835, -636, -439, -246], "900 K": [-866, -668, -470, -272]}}, "conductivity_over_relaxation_time_1e18_per_ohm_m_s": {"300 K": [0.0039, 0.039, 0.37, 3.0], "600 K": [0.002, 0.02, 0.2, 1.8], "900 K": [0.0015, 0.015, 0.14, 1.4]}, "conductivity_over_relaxation_time_by_axis_1e18_per_ohm_m_s": {"best conducting": {"300 K": [0.0077, 0.077, 0.75, 6.3], "600 K": [0.0042, 0.042, 0.41, 3.8], "900 K": [0.0029, 0.029, 0.29, 2.8]}, "second": {"300 K": [0.0022, 0.022, 0.22, 1.6], "600 K": [0.0011, 0.011, 0.11, 0.96], "900 K": [0.00088, 0.0088, 0.088, 0.85]}, "third": {"300 K": [0.0016, 0.016, 0.15, 1.1], "600 K": [0.00079, 0.0079, 0.078, 0.72], "900 K": [0.00057, 0.0057, 0.057, 0.54]}}, "fermi_level_above_the_conduction_band_bottom_eV": {"300 K": [-0.15, -0.1, -0.03, 0.03], "600 K": [-0.39, -0.27, -0.15, -0.03], "900 K": [-0.64, -0.46, -0.29, -0.1]}, "conductivity_mass_in_electron_masses": {"300 K": [7.3, 7.3, 7.5, 9.4], "600 K": [14, 14, 14, 15], "900 K": [19, 19, 19, 20]}, "seebeck_mass_in_electron_masses": {"300 K": [6.8, 6.8, 7.0, 8.1], "600 K": [7.1, 7.1, 7.1, 6.9], "900 K": [6.1, 6.1, 6.1, 6.0]}, "highest_power_factor_over_relaxation_time_1e10_W_per_m_K2_s": {"300 K": 9.8, "600 K": 11, "900 K": 10}, "doping_at_that_power_factor_per_cm3": {"300 K": 1e+21, "600 K": 1e+21, "900 K": 1e+21}, "seebeck_coefficient_at_that_power_factor_microvolt_per_K": {"300 K": -180, "600 K": -244, "900 K": -275}, "gap_of_these_bands_eV": 4.37}, "structure": {"cell": {"a": 10.414, "b": 4.339, "c": 6.45, "beta": 124.41}, "sites": [["Ca", "4c", 0.1963, 0, 0.7431], ["Mo", "2a", 0, 0.0648, 0], ["O", "2a", 0, 0.4727, 0], ["O", "4c", 0.0454, 0.9758, 0.318], ["O", "4c", 0.2134, 0.9985, 0.1276]], "relaxed_in": "r²SCAN", "starting_structure": "a calculated one from the Alexandria database"}, "ground_state": {"method": "r²SCAN", "program": "dft", "energy_above_hull_meV_per_atom": 71, "magnetic_order": "none"}, "notes_on_the_results": {"notes": ["The electrons are so heavy that they may hop rather than move in bands, which the calculation assumes.", "The bands are r²SCAN's, corrected by a fit to HSE06's own levels at 63 k-points. Near the edges the fit misses a point that is left out of it by about 2 meV, on average.", "The bands have a gap of 4.37 eV, against a gap of 3.28 eV in r²SCAN with spin–orbit coupling.", "Within 0.3 eV of their bottom, the conduction bands have minima at a point near k = (0.28, 0, 0.31) (2 valleys, in one spin–orbit branch), at Γ (one valley, in one spin–orbit branch, 0.10 eV higher), at a point near k = (0.28, 0, −0.25) (2 valleys, in one spin–orbit branch, 0.15 eV higher), at Γ (one valley, in one spin–orbit branch, 0.18 eV higher) and further off at other points. Here k is in the reciprocal axes of the conventional cell. Valleys with a barrier of under 15 meV between them count as one. Where the coupling parts the spins, a valley that is named for a point may lie beside it.", "The highest power factor is sought among the dopings of 10¹⁷ to 10²¹ per cm³ that give the coefficient the carriers' own sign, and leave the Fermi level within 0.5 eV of the gap. At 300, 600 and 900 K it is still rising at one of those limits."]}, "run_times": {"this_property": ["r²SCAN+SOC single point with band energies, 4 runs (8 atoms, 72 k-points): from 9 s (bands at 14 k-points) to 25 s (bands at 179 k-points) on 16 vCPUs (AMD EPYC), summing to 63 s.", "Gaussian-process model of a hybrid's correction to the bands, 3 runs: 2 to 5 s each on 4 vCPUs (Intel Xeon), summing to 10 s.", "HSE06+SOC single point with band energies, 2 runs (8 atoms, 45 k-points, light settings): 63 s (bands at 28 k-points) and 65 s (bands at 20 k-points) on 16 vCPUs (AMD EPYC).", "BoltzTraP2, band interpolation and Boltzmann transport (8 atoms, 16 bands, 259 irreducible k-points): 8 s on 4 vCPUs (Intel Xeon).", "BoltzTraP2, band interpolation and search for valleys (8 atoms, 16 bands, 259 irreducible k-points): 3 s on 4 vCPUs (Intel Xeon).", "Together these used 52 vCPU-minutes."]}}